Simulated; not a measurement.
{"step": "AlH(CH3)2Cl* + TiCl3* → Ti(CH3)Cl3* + AlH(CH3)Cl*", "face": "γ-TiAl(110)", "about": "Part of a network of reactions for the thermal atomic layer deposition of TiAl on itself. The slab was cut from the crystal at rev-vdW-DF2's lattice (a = 2.808, c = 4.064 Å), and is 8.4 Å thick, with its lowest 57% of atoms held and Al outermost. Its indices are those of the usual four-atom cell, whose a is √2 times that one. In rev-vdW-DF2 it had the lowest surface energy, by only 1 to 3%, of 8 endings of 5 low-index faces that aren't polar, each in its smallest cell, at chemical potentials midway between those of the film's equilibria with its two neighbouring solids. In rev-vdW-DF2's tests of this slab with Cl, CO and an adatom, a finer k-mesh than the energies' moved an energy of adsorption by up to 0.02 eV (1.3%), a wider cell (where the site was the same) by 0.02 eV (1.4%), and more held layers by 0.09 eV (6.0%), where the percentages are of those energies' mean size. The film is taken to be this form of the crystal, though it may grow in another, or be amorphous. The clean slab has no moment in rev-vdW-DF2, but r²SCAN+rVV10 has a magnetic state that is 5 meV an atom lower, which isn't used.", "method": "Plane-wave PAW DFT in our DFT code. rev-vdW-DF2 made the structures and vibrations, from starts that learned potentials proposed, and r²SCAN+rVV10, optB88-vdW and RPBE are single points on those structures. optB88-vdW is close kin to rev-vdW-DF2, so their agreement shows little, and RPBE has no dispersion, so it binds large fragments too weakly. A star marks what is adsorbed. Each fragment is alone in its cell on a clean face, where a film that grows is crowded and rough. Energies are electronic, with no zero-point energy unless they say so. The slab is Al48Ti36, with its lowest 48 atoms held, in a cell of 1.37 nm² by 25 Å, with a dipole correction. Its k-mesh is 2×2 shifted for structures and 3×3 for energies, which are extrapolated from a Gaussian smearing of 0.2 eV. Each energy had a search for lower electronic states. rev-vdW-DF2's also tested for a magnet, and the other methods have spin only where it found one. Wavenumbers are with the slab held still, so by the reduced mass the stretch of a bond to one of its atoms is too low, by up to about half where that atom is much the lighter. Reactants and products are each at their lowest found, and apart, from runs that aren't among those timed here. For a metal complex that any cycle doses, a whole silane, H2, O2, O3 and N2O, that is only among the forms in which it lands from the gas. Atoms count as bonded within 1.22 times the sum of their covalent radii plus 0.1 Å, and hollows of different stacking aren't told apart.", "search": "The learned potential PET-MAD began 18 scans and 40 guesses with the bonds half made, and refined the lowest, which it also tried at 24 other places. Another learned potential climbed from 32 copies of the lowest tops. DFT tried 2 of the lowest paths, and a lower one may exist. Moves between sites and conformers are taken to be faster than the step. One calculator jumped between all these structures, which is the likely cause of any warning on its trajectory's energy.", "known_errors": ["Against 15 barriers of small molecules on Ru, Rh, Ir and NiAl, derived from measurements (three are those of functionals that match molecular beams, one of them RPBE), the mean absolute error was 0.41 eV (46% of the mean size) in rev-vdW-DF2, 0.50 (55%) in r²SCAN+rVV10, 0.35 (39%) in optB88-vdW and 0.16 (18%) in RPBE. On average rev-vdW-DF2 put the 7 from the gas 0.56 eV (77%) too low, the 5 splittings on the surface 0.29 eV (31%) too low and the 3 recombinations 0.28 eV (22%) too high. In rev-vdW-DF2, 29 differences between them of over 0.2 eV (0.87 on average) were 58% off, and 86% had the right sign. So rev-vdW-DF2 missed our pass mark (0.2 eV and 25%, with differences under 50% off and 85% right in sign). RPBE met it. Trends between faces are barely tested. No measured case had a halogen, a precursor or a large ligand, or was on Mo or a silicide.", "In all 26 whole reactions that were checked against tabulated enthalpies (of metal halides, carbonyls and RuO₄), all four methods put the way from the gaseous precursor to the film too far uphill, by a mean 1.6 to 1.9 eV a molecule (47% to 57% of the mean size). Their spread doesn't show this error, and how it's shared among the steps is unknown.", "A random 162 steps were searched again on PET-MAD alone, about three times as hard and from another seed. In rev-vdW-DF2 its top was over 0.1 eV lower (about 14% of a typical barrier) in 24, and that much higher in 11. Only 10 of the lower ones were converged saddles that lead to the products, and those were at most 0.5 eV lower.", "As a test of the program alone, VASP made r²SCAN+rVV10 single points on the same structures for 1099 steps of smaller fragments without spin. Its barriers differed from our DFT code's by a mean 0.004 eV (0.6% of their mean size), and by at most 0.03."], "outcome": "The top is a saddle that was converged on DFT's forces, with a negative curvature along its mode. DFT relaxations from its two sides gave the structures before and after it. Those could stop at 0.05 eV/Å, so either may be a shelf and no true minimum.", "top_above_the_reactants_eV": {"rev-vdW-DF2": 0.6, "r²SCAN+rVV10": 0.65, "optB88-vdW": 0.56, "RPBE": 0.88, "range": "0.32 eV, 48% of their mean size (0.09 eV without RPBE)"}, "reaction_energy_eV": {"rev-vdW-DF2": -0.42, "r²SCAN+rVV10": -0.4, "optB88-vdW": -0.48, "RPBE": -0.43, "range": "0.08 eV, 18% of their mean size (0.08 eV without RPBE)", "signs": "agree"}, "rates": {"about": "By transition-state theory, at kT/h over the highest in free energy of the top and the two sides, with no tunnelling, diffusion or count of equivalent paths. Where two fragments meet, a constant is per site, and is to be multiplied by both coverages. The adsorbate's atoms vibrate harmonically on a rigid slab, with imaginary modes and those under 50 cm⁻¹ raised to that, which understates the entropy of what is loosely bound.", "°C": [200, 300, 400], "forward": {"rev-vdW-DF2_zero_point_change_to_the_top_eV": 0.03, "rev-vdW-DF2_prefactor_over_the_top_at_300_°C_per_s": "1.8e+12", "log10_rate_constant_per_s": {"rev-vdW-DF2": [5.5, 6.7, 7.5], "r²SCAN+rVV10": [5.0, 6.2, 7.1], "optB88-vdW": [5.9, 7.0, 7.8], "RPBE": [2.5, 4.2, 5.4], "range": [3.4, 2.8, 2.4], "range_without_RPBE": [0.9, 0.8, 0.7]}}, "backward": {"rev-vdW-DF2_zero_point_change_to_the_top_eV": 0.01, "rev-vdW-DF2_prefactor_over_the_top_at_300_°C_per_s": "6.4e+12", "log10_rate_constant_per_s": {"rev-vdW-DF2": [1.9, 3.8, 5.1], "r²SCAN+rVV10": [1.5, 3.5, 4.9], "optB88-vdW": [1.6, 3.6, 4.9], "RPBE": [-1.3, 1.2, 2.9], "range": [3.2, 2.6, 2.2], "range_without_RPBE": [0.4, 0.3, 0.2]}}}, "in_rev-vdW-DF2": {"apart": {"AlH(CH3)2Cl*": "Al to 4 Al and 1 Ti; C to 1 Al (×2); H to 2 Ti", "TiCl3*": "Ti to 4 Al and 1 Ti; Cl to 1 Al (×3)", "AlH(CH3)Cl*": "Al to 4 Al and 1 Ti; Cl to 1 Al; H to 1 Al", "Ti(CH3)Cl3*": "Ti to 4 Al and 1 Ti; C to 1 Al; Cl to 1 Al (×3)"}, "along_the_path": {"before": {"eV_against_the_top_on_the_structures_mesh": -0.6, "parting_Al1–C2_Å": 1.97, "forming_C2–Ti12_Å": 5.18, "bonded": "Al to 2 Al and 1 Ti; C to 1 Al; Cl to 1 Al (×4); H to 1 Al and 1 Ti; Ti to 4 Al and 1 Ti"}, "top": {"eV_against_the_top_on_the_structures_mesh": 0.0, "parting_Al1–C2_Å": 2.24, "forming_C2–Ti12_Å": 3.04, "bonded": "Al to 3 Al and 1 Ti; C to 1 Al; Cl to 1 Al (×4); H to 2 Al and 1 Ti; Ti to 4 Al and 1 Ti"}, "after": {"eV_against_the_top_on_the_structures_mesh": -1.04, "parting_Al1–C2_Å": 3.99, "forming_C2–Ti12_Å": 2.32, "bonded": "Al to 2 Al and 2 Ti; C to 1 Al; Cl to 1 Al (×4); H to 1 Ti; Ti to 4 Al and 1 Ti"}}, "at_the_top": {"bonds_to_the_slab_Å": {"Al1–Al(s)": [2.81, 2.92, 3.1], "Al1–Ti(s)": [2.85], "C2–Al(s)": [2.19], "Cl10–Al(s)": [2.39], "H11–Ti(s)": [1.78], "H11–Al(s)": [1.81, 1.94], "Ti12–Ti(s)": [2.69], "Ti12–Al(s)": [2.81, 2.92, 2.93, 2.99], "Cl13–Al(s)": [2.47], "Cl14–Al(s)": [2.35], "Cl15–Al(s)": [2.43]}, "own_bonds_Å": {"Al1–C2": 2.24, "Al1–C6": 1.98, "Al1–Cl10": 2.41, "Al1–H11": 1.79, "Ti12–Cl13": 2.38, "Ti12–Cl14": 2.42, "Ti12–Cl15": 2.4}, "bader_charge_e": -2.73, "bader_charges_e": {"Al1": 1.83, "C2": -0.86, "C6": -0.71, "Cl10": -0.85, "Ti12": 1.12, "Cl13": -0.74, "Cl14": -0.75, "Cl15": -0.75}, "work_function_eV": {"clean": 4.29, "with_it": 4.49}, "d_band_centre_of_the_bonded_atoms_when_clean_eV": 1.13, "largest_move_of_a_slab_atom_Å": 0.24, "wavenumbers_cm-1": "110i 54 64 71 79 85 95 111 120 137 140 144 150 157 163 187 198 217 244 258 269 289 312 330 383 490 598 631 645 659 733 1137 1177 1212 1359 1389 1392 1415 1597 2800 2911 2922 2992 3000 3043", "structure_Å": "Al1 0.00 0.00 1.62; C2 -1.71 1.27 2.32; H3 -2.81 1.29 2.51; H4 -1.28 2.22 2.65; H5 -1.50 0.53 3.12; C6 1.23 0.31 3.13; H7 1.64 1.33 3.14; H8 0.70 0.16 4.09; H9 2.08 -0.39 3.11; Cl10 -1.30 -1.91 2.32; H11 -1.04 -0.36 0.21; Ti12 -4.20 2.83 1.53; Cl13 -5.41 1.00 2.45; Cl14 -5.95 4.27 2.39; Cl15 -2.61 4.40 2.40; Ti(s) 0.00 -0.19 -1.23; Al(s) 2.07 -1.62 -0.04; Al(s) 2.10 1.19 -0.02; Al(s) -2.02 1.31 0.16; Al(s) -2.20 -1.75 0.11; Ti(s) -4.13 2.64 -1.16; Al(s) -6.17 1.19 0.11; Al(s) -6.27 4.04 0.08; Al(s) -1.98 4.07 0.07"}}, "doubts": ["Some of these results are doubtful; see the notes after them."], "notes_on_the_results": {"doubts": ["AlH(CH3)2Cl* is 0.19 eV higher in rev-vdW-DF2 in the lowest pose found with no bond past the usual limit.", "TiCl3* has a moment, but r²SCAN+rVV10 would make the whole slab a magnet. So that method ran without spin, and its energy includes rev-vdW-DF2's change with spin, of -0.01 eV.", "TiCl3* has a moment in RPBE that differs from rev-vdW-DF2's by over 2 μB, so that energy may include the slab's own magnetism."]}, "run_times": ["a search for a fragment's poses with the learned potential PET-MAD (95 atoms): 694 s on 16 vCPUs (AMD EPYC).", "a search for a step's saddles with the learned potential PET-MAD (99 atoms): 2,634 s on 16 vCPUs (AMD EPYC).", "rev-vdW-DF2 search for a saddle and its ends in our DFT code, with the learned potential PET-MAD choosing the steps (99 atoms): 1,669 s on 16 vCPUs (Intel Xeon).", "rev-vdW-DF2 relaxation of a slab in our DFT code (84 atoms): 24 s on 16 vCPUs (AMD EPYC).", "rev-vdW-DF2 single point on a slab in our DFT code, with a search for lower electronic states, 3 runs (84 to 99 atoms): 22 to 439 s each on 16 vCPUs (AMD EPYC).", "r²SCAN+rVV10 single point on a slab in our DFT code, with a search for lower electronic states, 2 runs (84 to 99 atoms): 85 to 147 s each on 16 vCPUs (AMD EPYC).", "optB88-vdW single point on a slab in our DFT code, with a search for lower electronic states, 2 runs (84 to 99 atoms): 35 to 57 s each on 16 vCPUs (AMD EPYC).", "RPBE single point on a slab in our DFT code, with a search for lower electronic states, 2 runs (84 to 99 atoms): 26 to 44 s each on 16 vCPUs (AMD EPYC).", "searches for saddles and their ends with a learned potential, and not DFT (99 atoms): 34 s on one shared H100.", "rev-vdW-DF2 force constants of an adsorbate by finite differences in our DFT code, 3 runs (99 atoms): 628 to 724 s each on 16 vCPUs (AMD EPYC, Intel Xeon)."]}